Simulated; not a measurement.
{"formula": "Ta2V0.75Ni0.25O6", "space_group": "P4_2/mnm", "property": "random alloy", "of": {"alloy": "Ta2V1-xNixO6", "x": 0.25}, "method": {"name": "r²SCAN+U (U = 1 eV on V and 2.4 eV on Ni) on a special quasirandom cell of 108 atoms, at 0 K and without the entropy of mixing; the gap is HSE06's without spin–orbit coupling, from that cell's highest filled level to its lowest empty one", "program": "The DFT code, and icet 4.0 for the arrangement", "known_error": "In our tests on 44 magnetic insulators of 3d metals, HSE06 missed the measured gap, mostly an edge of absorption, by 0.7 eV on average, and was usually too wide."}, "notes": ["The gap is that of one small arrangement, whose outermost levels may lie on a few atoms, so it can differ in a larger cell.", "In our tests two codes' mixing energies differed by up to 1.3 meV per atom, which here would be 0.06 eV in the interaction parameter.", "r²SCAN+U can choose the wrong magnetic order for an end member, or give one to a crystal that really has none.", "The cell holds only 3 Ni atoms, so it is a rough stand-in for a random alloy.", "The distances are means over each shared site's 6 nearest atoms.", "The formation energy is relative to bcc Ta, V's fitted energy, Ni's fitted energy and O₂'s fitted energy."], "caution": "Some of these results are doubtful; see the notes after them.", "structure": {"cell": {"a": 4.766, "c": 9.137}, "sites": [["Ta", "4e", 0, 0, 0.3308], [{"V": 0.75, "Ni": 0.25}, "2a", 0, 0, 0], ["O", "4f", 0.3121, 0.3121, 0], ["O", "8j", 0.2956, 0.2956, 0.3239]], "relaxed_in": "r²SCAN+U", "starting_structure": "one between the relaxed Ta2VO6 and NiTa2O6, both begun in the structure of Ta2VO6, which is a measured one from the Crystallography Open Database"}, "values": {"band_gap_eV": 1.57, "mixing_energy_meV_per_atom": 0.4, "interaction_parameter_eV_per_shared_site": 0.021, "formation_energy_eV_per_atom": -2.973, "net_spin_moment_μB_per_atom": null, "mean_sizes_of_spin_moments_in_atomic_spheres_μB": {"V": 2.14, "Ni": 1.72}, "density_g_per_cm3": 8.17, "volume_Å3_per_atom": 11.53, "volume_above_vegards_law_percent": 0.0, "mean_nearest_neighbour_distances_Å": {"V–O": 2.12, "Ni–O": 2.09}}, "ground_state": {"method": "r²SCAN+U", "program": "dft", "energy_above_hull_meV_per_atom": 14}, "notes_on_the_results": {"notes": ["Among measured and predicted phases the hull is of Ta2O5 (C2/c), TaVO4 (I4_1md), Ta2VO6 (P4_2/mnm) and Ni, and lies 14 meV per atom below the end members in this structure, from which the mixing energy is taken.", "The cell's spins were started in the antiferromagnetic order that was found for Ta2VO6. No other start was tried, so a lower state may exist, and a real alloy's spins may be disordered. The mixing energy is taken from each end member's own lowest state, which for NiTa2O6 is antiferromagnetic.", "The cell's net moment of 0.01 μB per atom doesn't count as a value, since it depends on how this one arrangement shares the atoms between the two directions of spin.", "The structure is the supercell's average, in Ta2VO6's symmetry, and the atoms lie up to 0.05 Å from its sites. A learned potential took the relaxation's first steps, and DFT finished it.", "The lowest calculated mixture of competing phases rests on the fitted energy of Ni, with which that metal's compounds are usually off by 0.1 eV for each of its atoms, and seldom by over 0.3. Alloys and other metal-rich compounds of Ni are left out in r²SCAN+U, and one of them might lower the mixture."]}, "run_times": {"this_property": ["r²SCAN+U single point, 7 runs (18 atoms): from 8 s (100 k-points, light settings) to 17 s (192 k-points, spin-polarised) on 4 vCPUs (AMD EPYC), summing to 82 s.", "r²SCAN+U single point, 6 runs (spin-polarised): from 8 s (18 atoms, 256 k-points) to 27 s (36 atoms, 64 k-points, light settings) on 16 vCPUs (AMD EPYC), summing to 93 s.", "r²SCAN+U relaxation (18 atoms, 100 k-points, spin-polarised, 6 steps): 11 s on 16 vCPUs (AMD EPYC).", "r²SCAN+U single point with band energies, 3 runs (36 atoms, spin-polarised): from 20 s (32 k-points, bands at 14 k-points) to 72 s (96 k-points, bands at 61 k-points) on 16 vCPUs (AMD EPYC), summing to 2.4 min.", "r²SCAN+U+SOC single point with band energies (36 atoms, 32 k-points, bands at 14 k-points): 4.9 min on 16 vCPUs (AMD EPYC).", "The learned potential PET-OMat, first guess at the structure, which DFT may not use (18 atoms): 9 s on 4 vCPUs (AMD EPYC).", "r²SCAN+U single point, 7 runs: from 7 s (18 atoms, 75 k-points, light settings) to 30 s (36 atoms, 32 k-points, spin-polarised, light settings) on 4 vCPUs (AMD EPYC), summing to 1.8 min.", "r²SCAN+U single point, 5 runs (spin-polarised): from 9 s (18 atoms, 192 k-points) to 5.9 min (108 atoms, 45 k-points) on 16 vCPUs (AMD EPYC), summing to 7.3 min.", "r²SCAN+U relaxation, 2 runs (spin-polarised, 5 steps): 7 s (18 atoms, 75 k-points) and 5.8 min (108 atoms, 18 k-points) on 16 vCPUs (AMD EPYC).", "r²SCAN+U single point with band energies, 4 runs (spin-polarised): from 62 s (36 atoms, 96 k-points, bands at 15 k-points) to 18 min (108 atoms, 45 k-points, bands at 87 k-points) on 16 vCPUs (AMD EPYC), summing to 31 min.", "The learned potential PET-OMat, relaxations of the shaken end members, with the choice of their supercell (108 atoms): 34 s on 4 vCPUs (Intel Xeon).", "icet and the learned potential PET-OMat, search for a special quasirandom structure, and its relaxation to start DFT from (108 atoms): 43 s on 4 vCPUs (Intel Xeon).", "HSE06 single point with band energies (108 atoms, 8 k-points, bands at 3 k-points, spin-polarised): 10 min on 32 vCPUs (AMD EPYC).", "Together these used 20 vCPU-hours.", "Of these, the runs added for a random alloy's supercell (methods run: r²SCAN+U, a learned potential, HSE06) used 19 vCPU-hours.", "A calculation may also rest on runs that weren't added for it.", "Its runs, timed or not, include those on its pure end members."]}}